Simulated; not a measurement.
{"material": "NbH₂ on AlN(0001)", "family": "contacts to nitride semiconductors", "design": {"semiconductor": "AlN", "face": "(0001)", "contact": "NbH2"}, "name": "NbH₂ on AlN(0001)", "semiconductor": "AlN", "semiconductor_face": "(0001)", "contact": "NbH2", "contact_structure": "relaxed from COD 9009022", "contact_space_group": "Fm-3m", "spin": "none, so any magnetic order is left out", "terminating_element": null, "segregated_element": null, "method": "Periodic cells of alternating semiconductor and contact, each with two interfaces and its own orientation of the contact, which takes the strain. The learned potential PET-MAD chose each cell's endings and arrangement. Our DFT code then relaxed all but the semiconductor's middle in r²SCAN (PAW, 480 eV). A barrier joins r²SCAN's Fermi level to the bulk's HSE06 band edges through the electrostatic potential in that middle, with spin–orbit coupling in the valence edge. It is the named face's, and the interface energy is the mean of that face's and the opposite one's. The interface energy is against the bulk semiconductor and the strained contact, whose strain energy is the learned potential's, at the chemical potentials given, which are in the middle of any range that is left free, and against the pure element for any added atoms. That with no reservoir has each cell at the potentials that favour it least, of those that the two crystals allow. A relaxation has settled once its forces are under 0.12 eV/Å and the next step promises under 0.03 eV, or once they are under 0.35 eV/Å and two steps have gained under 0.03 eV.", "check_against_measurements": {"summary": "This method failed its comparison with measurements on such contacts. Against published electron barriers of 13 contacts on GaN and AlN, it was 1.16 eV off (root mean square), though studies of n-type and p-type layers differ by more than that among themselves. Within one study, the difference between two contacts was 1.00 eV off, which is worse than the 0.42 eV of predicting none. AlGaN₂, BN, most compounds and interface energies are unchecked. That comparison came before the search was made to favour stoichiometric faces, and a rerun of most of its cases was still worse than predicting none. The calculated gaps of GaN and AlN are 3.15 and 5.61 eV, against a measured 3.43 (Liu et al., MRS Proceedings) and 6.02 (Physical Review B 82, 075208, 2010). So these values are this method's, and aren't known to be a real contact's.", "properties": {}}, "notes": ["with one cell, the barrier is that of the arrangement found, and another search could give a different one", "on this polar face the barrier is rough, as the potential's slope in the semiconductor's middle is followed in a straight line to the face", "every interface is clean and at 0 K; the search lets the outer 3 to 4 Å of each crystal mix, which for a reactive metal can take up most or all of the contact, as that may be only 11 Å thick", "the search is short and can miss the lowest arrangement, and the barriers have no image lowering or band bending", "the k-mesh is shifted to leave out the zone's centre, so states at a band's very edge aren't sampled; a negative barrier means that the Fermi level lies in the band, and its size is rough", "VASP supplied the band edges' small steps from the k-mesh to the true extrema, and the spin–orbit shift", "in choosing the cells, any more or less N than a stoichiometric face has was priced at whichever end of the semiconductor's range of chemical potentials favours it least", "the search could add or remove outer atoms, so the element that meets the contact needn't be the one that usually ends this face"], "electron_barrier_eV": 1.19, "hole_barrier_eV": 4.42, "hse06_band_gap_eV": 5.61, "interface_energy_J_per_m2": 1.23, "interface_energy_with_no_reservoir_J_per_m2": 1.43, "values_are": "means over the cells", "cells_without_a_result": 0, "barrier_standard_error_eV": 0.27, "barrier_standard_error_is": "from the 0.27 eV by which such a contact's cells usually scatter", "chemical_potentials_against_the_elements_eV": {"Al": -1.63, "N": -1.63, "Nb": -0.41, "H": -0.2}, "cells": [{"contact_face": "(111)", "contact_strains_percent": [-3.4, -3.4], "area_angstrom2": 25.1, "formula": "H33Al27N27Nb15", "electron_barrier_eV": 1.19, "hole_barrier_eV": 4.42, "interface_energy_J_per_m2": 1.23, "rough_electron_barrier_at_the_opposite_face_eV": 3.64, "k_mesh": [6, 6, 1], "largest_force_eV_per_angstrom": 0.031, "relaxation_settled": true, "thickest_mixed_layer_angstrom": 0.0, "contact_atoms": 48, "contact_atoms_over_3.6_angstrom_from_the_semiconductors": 30, "structure_from_the_learned_potential": {"lattice_angstrom": [[0.0, 5.38, 0.0], [-4.659, -2.69, 0.0], [-0.022, 0.286, 36.965]], "species": ["H", "H", "H", "H", "H", "H", "Nb", "Nb", "Nb", "H", "H", "H", "N", "N", "N", "Al", "Al", "Al", "N", "N", "N", "Al", "Al", "Al", "N", "N", "N", "Al", "Al", "Al", "N", "N", "N", "Al", "Al", "Al", "N", "N", "N", "Al", "Al", "Al", "N", "N", "N", "Al", "Al", "Al", "N", "N", "N", "Al", "Al", "Al", "N", "N", "N", "Al", "Al", "Al", "N", "N", "N", "Al", "Al", "Al", "H", "H", "H", "H", "H", "H", "Nb", "Nb", "Nb", "H", "H", "H", "H", "H", "H", "Nb", "Nb", "Nb", "H", "H", "H", "H", "H", "H", "Nb", "Nb", "Nb", "H", "H", "H", "H", "H", "H", "Nb", "Nb", "Nb"], "cartesian_positions_angstrom": [[-3.104, -0.021, -14.45], [-1.551, 2.669, -14.45], [0.002, -0.021, -14.45], [-4.656, -0.903, -13.174], [-3.103, 1.787, -13.174], [-1.55, 4.476, -13.174], [-3.103, -0.005, -12.412], [-1.55, 2.685, -12.412], [-4.656, 2.685, -12.412], [-3.104, -1.797, -11.835], [-4.656, 0.893, -11.835], [-1.551, 0.893, -11.835], [0.001, -0.004, -10.242], [-1.553, 2.687, -10.242], [-3.107, -0.004, -10.242], [-4.66, -0.901, -9.66], [-1.553, 4.48, -9.661], [-3.106, 1.789, -9.66], [-4.659, -0.898, -7.767], [-3.106, 1.792, -7.767], [-1.552, -0.898, -7.768], [0.0, -0.001, -7.171], [-1.553, 2.689, -7.171], [-3.106, -0.001, -7.171], [-3.106, -0.001, -5.275], [-0.0, -0.001, -5.276], [-1.553, 2.688, -5.276], [-0.0, 1.792, -4.678], [-1.553, 4.482, -4.678], [-3.106, 1.792, -4.678], [0.0, 1.793, -2.781], [-1.553, 4.483, -2.781], [-3.106, 1.793, -2.781], [-3.106, 0.0, -2.193], [0.0, 0.0, -2.193], [-1.553, 2.69, -2.193], [-3.106, 0.0, -0.294], [0.0, 0.0, -0.294], [-1.553, 2.69, -0.294], [0.0, 1.793, 0.294], [-1.553, 4.483, 0.294], [-3.106, 1.793, 0.294], [0.0, 1.793, 2.193], [-1.553, 4.483, 2.193], [-3.106, 1.793, 2.193], [-3.106, 0.0, 2.781], [0.0, 0.0, 2.781], [-1.553, 2.69, 2.781], [-3.106, 0.002, 4.695], [0.001, 0.002, 4.695], [-1.553, 2.692, 4.695], [-0.0, 1.796, 5.259], [-1.552, 4.486, 5.259], [-3.105, 1.795, 5.259], [-3.105, 1.799, 7.181], [-4.657, -0.891, 7.18], [-1.551, -0.891, 7.18], [-3.104, 0.006, 7.731], [-1.552, 2.696, 7.731], [-4.658, 2.696, 7.731], [-3.104, 0.008, 9.662], [-4.658, 2.698, 9.662], [-1.552, 2.697, 9.662], [-4.658, -0.888, 10.186], [-1.552, -0.888, 10.186], [-3.105, 1.802, 10.186], [-1.543, 4.479, 11.836], [-4.649, -0.9, 11.836], [-3.096, 1.789, 11.836], [-4.646, 0.94, 12.992], [-1.54, 0.94, 12.992], [-3.093, -1.75, 12.992], [-1.541, -0.851, 13.709], [-4.647, -0.851, 13.709], [-3.094, 1.839, 13.709], [-4.648, -2.639, 14.46], [-3.095, 0.051, 14.46], [-1.542, 2.741, 14.46], [-0.005, 1.953, 15.724], [-1.558, -0.737, 15.724], [-3.111, 1.953, 15.724], [-1.56, 2.857, 16.408], [-3.113, 0.167, 16.408], [-0.007, 0.167, 16.408], [-3.112, -1.622, 17.158], [-0.006, 3.757, 17.158], [-1.559, 1.068, 17.158], [-1.567, 2.918, 18.389], [-3.12, 0.228, 18.389], [-0.014, 0.228, 18.389], [-3.121, -1.561, 19.123], [-0.015, 3.819, 19.123], [-1.568, 1.129, 19.123], [-0.015, 2.027, 19.865], [-1.568, -0.663, 19.865], [-3.121, 2.027, 19.865], [-3.127, -1.531, 21.109], [-0.021, 3.849, 21.109], [-1.574, 1.159, 21.109], [-0.022, 2.058, 21.842], [-1.574, -0.632, 21.842], [-3.128, 2.058, 21.842]]}, "structure_relaxed_in_r2scan": {"lattice_angstrom": [[0.0, 5.38, 0.0], [-4.659, -2.69, 0.0], [0.004, 0.119, 36.926]], "species": ["H", "H", "H", "H", "H", "H", "Nb", "Nb", "Nb", "H", "H", "H", "N", "N", "N", "Al", "Al", "Al", "N", "N", "N", "Al", "Al", "Al", "N", "N", "N", "Al", "Al", "Al", "N", "N", "N", "Al", "Al", "Al", "N", "N", "N", "Al", "Al", "Al", "N", "N", "N", "Al", "Al", "Al", "N", "N", "N", "Al", "Al", "Al", "N", "N", "N", "Al", "Al", "Al", "N", "N", "N", "Al", "Al", "Al", "H", "H", "H", "H", "H", "H", "Nb", "Nb", "Nb", "H", "H", "H", "H", "H", "H", "Nb", "Nb", "Nb", "H", "H", "H", "H", "H", "H", "Nb", "Nb", "Nb", "H", "H", "H", "H", "H", "H", "Nb", "Nb", "Nb"], "cartesian_positions_angstrom": [[-3.104, -0.002, -14.433], [-1.551, 2.688, -14.433], [0.002, -0.002, -14.433], [-4.659, -0.898, -13.171], [-3.106, 1.792, -13.171], [-1.553, 4.482, -13.171], [-3.106, -0.002, -12.388], [-1.553, 2.688, -12.388], [-4.659, 2.688, -12.388], [-3.106, -1.794, -11.833], [-4.659, 0.895, -11.833], [-1.553, 0.895, -11.833], [0.0, -0.002, -10.212], [-1.553, 2.687, -10.212], [-3.106, -0.002, -10.212], [-4.658, -0.899, -9.662], [-1.552, 4.481, -9.662], [-3.106, 1.791, -9.662], [-4.659, -0.899, -7.747], [-3.105, 1.791, -7.747], [-1.553, -0.898, -7.747], [0.001, -0.002, -7.173], [-1.553, 2.688, -7.173], [-3.106, -0.002, -7.173], [-3.106, -0.001, -5.263], [0.001, -0.002, -5.263], [-1.553, 2.689, -5.263], [-0.0, 1.792, -4.69], [-1.553, 4.482, -4.69], [-3.105, 1.792, -4.69], [0.0, 1.793, -2.781], [-1.553, 4.483, -2.781], [-3.106, 1.793, -2.781], [-3.106, 0.0, -2.193], [0.0, 0.0, -2.193], [-1.553, 2.69, -2.193], [-3.106, 0.0, -0.294], [0.0, 0.0, -0.294], [-1.553, 2.69, -0.294], [0.0, 1.793, 0.294], [-1.553, 4.483, 0.294], [-3.106, 1.793, 0.294], [0.0, 1.793, 2.193], [-1.553, 4.483, 2.193], [-3.106, 1.793, 2.193], [-3.106, 0.0, 2.781], [0.0, 0.0, 2.781], [-1.553, 2.69, 2.781], [-3.107, 0.013, 4.691], [-0.001, 0.012, 4.691], [-1.554, 2.702, 4.691], [-0.001, 1.807, 5.264], [-1.554, 4.497, 5.264], [-3.107, 1.807, 5.264], [-3.107, 1.819, 7.175], [-4.661, -0.871, 7.175], [-1.555, -0.871, 7.175], [-3.108, 0.027, 7.749], [-1.554, 2.717, 7.749], [-4.66, 2.716, 7.749], [-3.109, 0.039, 9.661], [-4.661, 2.728, 9.661], [-1.555, 2.729, 9.661], [-4.662, -0.858, 10.224], [-1.556, -0.857, 10.224], [-3.108, 1.832, 10.224], [-1.557, 4.556, 11.85], [-4.663, -0.824, 11.85], [-3.11, 1.866, 11.85], [-4.662, 0.978, 13.042], [-1.556, 0.978, 13.042], [-3.109, -1.712, 13.042], [-1.558, -0.81, 13.753], [-4.664, -0.81, 13.753], [-3.111, 1.88, 13.753], [-4.663, -2.603, 14.456], [-3.11, 0.087, 14.456], [-1.557, 2.777, 14.456], [-0.008, 1.901, 15.693], [-1.561, -0.789, 15.693], [-3.114, 1.901, 15.693], [-1.559, 2.8, 16.383], [-3.112, 0.11, 16.383], [-0.006, 0.11, 16.383], [-3.11, -1.683, 17.135], [-0.004, 3.696, 17.135], [-1.557, 1.007, 17.135], [-1.556, 2.809, 18.366], [-3.109, 0.119, 18.366], [-0.003, 0.119, 18.366], [-3.106, -1.677, 19.122], [-0.0, 3.703, 19.122], [-1.554, 1.013, 19.122], [0.003, 1.91, 19.837], [-1.55, -0.779, 19.837], [-3.103, 1.91, 19.837], [-3.104, -1.673, 21.067], [0.002, 3.706, 21.067], [-1.551, 1.016, 21.067], [0.004, 1.91, 21.788], [-1.549, -0.78, 21.788], [-3.102, 1.91, 21.788]]}}], "notes_on_the_results": {"notes": ["the search could add or remove atoms at the chemical potentials given, as if from a reservoir, and the interface energy includes what that gained; had the two crystals been their only source, with pure elements left over, the same cells would give 1.43 J/m², or less if those elements reacted in turn"]}, "run_times": ["structure search with the learned potential PET-MAD, 2 runs (102 to 224 atoms): 634 to 1,335 s each on 16 vCPUs (AMD EPYC).", "r²SCAN relaxation in our DFT code (102 atoms): 147 s on 16 vCPUs (Intel Xeon).", "r²SCAN single point in our DFT code (102 atoms): 210 s on 16 vCPUs (Intel Xeon)."]}